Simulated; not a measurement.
{"formula": "Cu2Ni3Se8", "space_group": "C2/m", "property": "magnetic ground state among collinear orders", "method": {"name": "r²SCAN", "program": "dft", "known_error": "On metals of V to Ni other than oxides and halides in our tests, it told rightly whether a magnet has a net moment or is an antiferromagnet in 82 of 96, made strong magnets' net moments 14% too large on average, and gave moments to 13 of 22 that have no magnetic order. Its competing phases and elements may have used any of our builds. Put on one zero, their energies agreed within 0.13 meV per atom in nine of ten, but about one magnetic run in fifty ended in another state."}, "values": {"magnetic_order": "none", "kind_of_order_is_decided_in_this_method": true, "net_moment_μB_per_formula_unit": 0.0}, "structure": {"cell": {"a": 10.772, "b": 7.017, "c": 6.489, "beta": 100.74}, "sites": [["Cu", "4i", 0.2961, 0, 0.9217], ["Ni", "2a", 0, 0, 0], ["Ni", "4h", 0, 0.2473, 0.5], ["Se", "4i", 0.1145, 0, 0.3639], ["Se", "4i", 0.3747, 0, 0.5949], ["Se", "8j", 0.1204, 0.2336, 0.8548]], "relaxed_in": "r²SCAN", "starting_structure": "a calculated one from the Alexandria database"}, "ground_state": {"method": "r²SCAN", "program": "dft", "energy_above_hull_meV_per_atom": 44}, "notes_on_the_results": {"notes": ["No lower state came from starting with parallel or opposed spins."]}}